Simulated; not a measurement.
{"material": "amorphous Hf₅₃La₄₇ oxynitride with 49% N", "family": "amorphous high-κ oxides", "design": {"base": "Hf", "second": "La", "second_percent": 47, "third": null, "third_percent": 0, "fourth": null, "fourth_percent": 0, "nitrogen": 49}, "nominal_atomic_percent": {"Hf": 21.92, "La": 19.44, "N": 28.73, "O": 29.91}, "method": "The learned potential PET-MAD-S 1.6 cooled 6 melts of about 102 atoms (starting temperature 4400 to 4500 K) at 97 to 99 K/ps, with its pressure corrected to DFT's, to 45% of their starting temperature, and then to 300 K in a few ps. r²SCAN+rVV10 then relaxed each glass's atoms and volume at 0 K. Springs kept the hot anions from pairing. So fast a quench leaves more disorder than a real glass has, and the composition may really crystallise or unmix. VASP then calculated the cells in r²SCAN+rVV10 at one k-point, without spin. A cell counts as relaxed if no force is over 0.15 eV/Å. A learned potential proposes how the ions follow a strain or a field, and directions in which it slides are pinned. That can leave one cell's modulus a fifth too high. The moduli are Voigt's averages, an upper bound. Neighbours are counted within 1.32 times the cation's usual distance to its three nearest anions, and their means are over the cations. The mean bond length averages each kind of bond's median. The formation energy is from the elements' crystals and molecules, whose runs had their own cutoff and k-meshes, with no correction. The electrons' responses are plain r²SCAN's. The spectrum is of independent electrons on a finer mesh, with the empty bands raised by HSE06's shift. Tauc's line is fitted where α is 30,000 to 200,000 per cm, and no gap is given where it ends well below the cells' lowest transitions. The index is at 633 nm, from ε∞ in a finite field, with that spectrum's dispersion.", "check_against_measurements": {"summary": "Against measurements on dense films and bulk glasses of oxides and oxynitrides, this method's mean error, and its root-mean-square error in a change, were: density 1% low and 5% (45 cases); Young's modulus 18% low and 21% (29 cases); index 1% high and 3% (34 cases); dielectric constant κ 3% low and 37% (76 cases); Tauc gap 13% low and 23% (31 cases, and 1 with no value). Over amorphous materials of all sorts, they were 1% high and 2% for 50 bond lengths, and 1% high and 13% for 53 coordination numbers. No formation energy or thermal conductivity was compared.", "properties": {"density": {"bar": "met", "least_change_taken_as_resolved": "12%"}, "Young's modulus": {"bar": "missed, with an error in a change of 21% (23% among films), against a bar of 11% and 64% for predicting no change", "least_change_taken_as_resolved": "26%"}, "refractive index": {"bar": "missed, with an error in a change of 4.1% among films, against a bar of 3.5% and 19% for predicting no change", "least_change_taken_as_resolved": "7%"}, "dielectric constant κ": {"bar": "missed, with an error in a change of 37% (45% among films), against a bar of 15% and 90% for predicting no change", "least_change_taken_as_resolved": "57%"}, "Tauc gap": {"bar": "missed, with an error in a change of 23%, against a bar of 9% and 39% for predicting no change", "least_change_taken_as_resolved": "26%"}, "mean bond length": {"bar": "missed, with an error in a change of 2.7% among films, against a bar of 2% and 22% for predicting no change", "least_change_taken_as_resolved": "4%"}, "mean coordination number": {"bar": "missed, with an error in a change of 13% (15% among films), against a bar of 10% and 69% for predicting no change", "least_change_taken_as_resolved": "17%"}}}, "known_limit": "In the comparison with measurements, five of nine films with much La or Zr had a calculated κ of 1.6 to 1.8 times the measured one, though two of LaLuO₃ had a third too little. So a rise in κ that comes from adding either may not be real.", "density_g_per_cm3": {"mean": 7.962, "standard_error": 0.068, "cells": 6}, "youngs_modulus_gpa": {"mean": 104.906, "standard_error": 2.433, "cells": 6}, "refractive_index": {"mean": 2.43, "standard_error": 0.015, "cells": 4}, "static_dielectric_constant": {"mean": 26.308, "standard_error": 1.551, "cells": 4}, "tauc_gap_ev": {"mean": 3.1, "standard_error": 0.058, "cells": 4}, "mean_coordination": {"mean": 5.794, "standard_error": 0.06, "cells": 6}, "mean_bond_length_angstrom": {"mean": 2.315, "standard_error": 0.003, "cells": 6}, "formation_energy_ev_per_atom": {"mean": -2.675, "standard_error": 0.01, "cells": 6}, "reuss_lower_bound_on_youngs_modulus_gpa": 97.038, "neighbours": {"Hf": {"N": {"number": 3.218, "median_distance_angstrom": 2.123}, "O": {"number": 2.165, "median_distance_angstrom": 2.117}}, "La": {"N": {"number": 2.689, "median_distance_angstrom": 2.539}, "O": {"number": 3.563, "median_distance_angstrom": 2.476}}, "N": {"Hf": {"number": 2.446, "median_distance_angstrom": 2.123}, "La": {"number": 1.829, "median_distance_angstrom": 2.539}}, "O": {"Hf": {"number": 1.582, "median_distance_angstrom": 2.117}, "La": {"number": 2.33, "median_distance_angstrom": 2.476}}}, "spectrum": {"note": "Near and below the gap it includes the defect states that so fast a quench leaves.", "photon_energy_ev": [2.1, 2.6, 3.1, 3.6, 4.1, 4.6, 5.1, 5.6, 6.1], "epsilon_2": [0.0, 0.0, 0.026, 0.636, 2.049, 3.511, 4.684, 5.375, 5.536]}, "notes_on_the_results": {"remarks": ["HSE06's highest filled and lowest empty levels at Γ, which may be a defect's, lie 2.98, 3.04, 3.12, 3.16 eV apart in the cells. It puts the six levels on each side of the gap 0.76 eV further apart, on average, than r²SCAN does.", "Tauc's line is fitted to the cells' mean r²SCAN spectrum of independent electrons, raised by that much, where α is 30,000 to 200,000 cm⁻¹. α first reaches 10,000 cm⁻¹ at 3.30 eV and 100,000 cm⁻¹ at 3.95 eV.", "The cells' own indices are 2.462, 2.392, 2.424, 2.443, and those cells' mean density is 7.997 g/cm³."]}, "run_times": ["melt and quench on the learned potential PET-MAD-S 1.6 (with VASP's single points, to correct its pressure), 6 runs (99 to 104 atoms): 10,231 to 11,670 s each on 4 vCPUs (AMD EPYC).", "r²SCAN+rVV10 relaxation in VASP, 6 runs (99 to 104 atoms): 629 to 3,431 s each on 16 vCPUs (AMD EPYC).", "r²SCAN response to a field in VASP, 4 runs (99 to 104 atoms): 4,752 to 6,548 s each on 16 vCPUs (AMD EPYC).", "r²SCAN+rVV10 force constants in VASP, 4 runs (99 to 104 atoms): 1,161 to 1,715 s each on 16 vCPUs (AMD EPYC).", "r²SCAN+rVV10 elastic constants in VASP, 6 runs (99 to 104 atoms): 2,060 to 5,788 s each on 16 vCPUs (AMD EPYC, Intel Xeon).", "HSE06 levels in VASP, 4 runs (99 to 104 atoms): 375 to 658 s each on 16 vCPUs (AMD EPYC, Intel Xeon).", "r²SCAN optical spectrum in VASP, 4 runs (99 to 104 atoms): 1,284 to 1,600 s each on 16 vCPUs (AMD EPYC)."]}